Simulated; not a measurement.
{"series": "Guests between the atoms in Bi2Se3 (R-3m)", "what_changes": "the guest", "about": "These values are gathered from the members' own records, and the series may have further members that aren't given here. A pair of members is compared in the methods that have both. The methods disagree on it if two put it in opposite orders, each by more than any stated margin, and it's otherwise too close to tell if one is within that margin. Signs are counted likewise. A percentage is null where the mean size is within the margin. Agreement between methods doesn't show that they're right.", "quantities": [{"quantity": "the donor level, at which it stops being positive, in eV below the conduction-band bottom", "methods_and_checks": ["Each member is one guest atom in a supercell at one k-point, corrected for the cell's size, and usually by a larger cell in r²SCAN, which in narrow gaps has four. With VASP its structures were searched for in PBEsol and relaxed in r²SCAN, with rVV10 where that is named. The hybrids HSE06 and DD-RSH-CAM, in our DFT code, start mainly from those and from each other's, and r²SCAN's levels are set against HSE06's band edges, so the three aren't independent. Spin–orbit coupling is left out. Where an element has several sites, members may be on different ones. A value that isn't settled is left out, and the members' own records have further doubts. On 104 measured levels r²SCAN was 14% of the gap off on average, which passed our mark. It missed on 3d metals on a site and in Ge. On 105 measured levels HSE06 was 13% of the gap off on average, which passed our mark. It missed on 3d metals on a site, on interstitials and in Ge. On 98 measured levels DD-RSH-CAM was 16% of the gap off on average, which passed our mark. It missed on 3d metals on a site, on interstitials, in Ge, on single acceptors, on interstitial hydrogen and on 3d metals. The tests of the method as it's run here weren't blind: the calculation, and our rules for which values count, were refined after results on those cases had been seen, though nothing was fitted to them. In earlier blind tests against measurement, all three passed our mark on hydrogen and missed it on single donors, and r²SCAN passed it on 3d metals and missed it on single acceptors. A level in the gap is never negative, so the tally of signs says nothing here."], "members": [{"member": "H", "note": "A hydrogen-like model gives it in each method.", "r²SCAN+rVV10": 0.0, "HSE06": 0.0, "DD-RSH-CAM": 0.0}, {"member": "Li", "note": "A hydrogen-like model gives it in each method.", "r²SCAN+rVV10": 0.0, "HSE06": 0.0, "DD-RSH-CAM": 0.0}, {"member": "B", "note": "A hydrogen-like model gives it in each method.", "r²SCAN+rVV10": 0.0, "HSE06": 0.0, "DD-RSH-CAM": 0.0}, {"member": "C", "note": "It is (+3/0) in DD-RSH-CAM. It isn't settled in HSE06.", "r²SCAN+rVV10": 0.28, "DD-RSH-CAM": 0.21}, {"member": "N", "note": "It is (+1/−1) in r²SCAN+rVV10. It is (+2/−1) in HSE06 and DD-RSH-CAM.", "r²SCAN+rVV10": 0.51, "HSE06": 0.48, "DD-RSH-CAM": 0.47}, {"member": "O", "note": "None is counted, though there may be one, in each method."}, {"member": "F", "note": "It is (+1/−1) in each method.", "r²SCAN+rVV10": 0.57, "HSE06": 0.46, "DD-RSH-CAM": 0.47}, {"member": "Na", "note": "A hydrogen-like model gives it in each method.", "r²SCAN+rVV10": 0.0, "HSE06": 0.0, "DD-RSH-CAM": 0.0}, {"member": "Mg", "note": "A hydrogen-like model gives it in each method.", "r²SCAN+rVV10": 0.0, "HSE06": 0.0, "DD-RSH-CAM": 0.0}, {"member": "Al", "note": "A hydrogen-like model gives it in each method.", "r²SCAN+rVV10": 0.0, "HSE06": 0.0, "DD-RSH-CAM": 0.0}, {"member": "Si", "note": "A hydrogen-like model gives it in each method.", "r²SCAN+rVV10": 0.0, "HSE06": 0.0, "DD-RSH-CAM": 0.0}, {"member": "P", "note": "It is (+1/−1) in r²SCAN+rVV10 and DD-RSH-CAM. It is (+3/−1) in HSE06.", "r²SCAN+rVV10": 0.15, "HSE06": 0.09, "DD-RSH-CAM": 0.09}, {"member": "Cl", "note": "It is (+1/−1) in each method. HSE06 isn't given the part of the larger supercell's change that it has already gained. It was also given starting structures that our other runs suggested, which other members may have lacked. At a charge of +3 and +1 it has taken one Se's site in r²SCAN+rVV10, so the atom without a site is the host's. At a charge of −1 it has taken one Bi's site in r²SCAN+rVV10, so the atom without a site is the host's.", "r²SCAN+rVV10": 0.4, "HSE06": 0.28, "DD-RSH-CAM": 0.3}, {"member": "Ar", "note": "It is (+2/0) in each method. At a charge of +2 it has taken one Se's site in r²SCAN+rVV10, so the atom without a site is the host's. Its charges are probably the host's.", "r²SCAN+rVV10": 0.77, "HSE06": 0.61, "DD-RSH-CAM": 0.62}, {"member": "K", "note": "A hydrogen-like model gives it in each method.", "r²SCAN+rVV10": 0.0, "HSE06": 0.0, "DD-RSH-CAM": 0.0}, {"member": "Ti", "note": "None is counted, though there may be one, in r²SCAN+rVV10. It isn't settled in HSE06 and DD-RSH-CAM."}, {"member": "Mn", "note": "None is counted, though there may be one, in r²SCAN+rVV10. It isn't settled in HSE06 and DD-RSH-CAM."}, {"member": "Fe", "note": "None is counted, though there may be one, in r²SCAN+rVV10. It isn't settled in HSE06 and DD-RSH-CAM."}, {"member": "Ni", "note": "It isn't settled in HSE06 and DD-RSH-CAM.", "r²SCAN+rVV10": 0.12}, {"member": "Cu", "note": "A hydrogen-like model gives it in each method.", "r²SCAN+rVV10": 0.0, "HSE06": 0.0, "DD-RSH-CAM": 0.0}, {"member": "Zn", "note": "A hydrogen-like model gives it in each method.", "r²SCAN+rVV10": 0.0, "HSE06": 0.0, "DD-RSH-CAM": 0.0}, {"member": "As", "note": "It is (+3/−1) in r²SCAN+rVV10 and DD-RSH-CAM. It is (+1/−1) in HSE06.", "r²SCAN+rVV10": 0.09, "HSE06": 0.05, "DD-RSH-CAM": 0.04}, {"member": "Mo", "note": "None is counted, though there may be one, in r²SCAN+rVV10. It isn't settled in HSE06 and DD-RSH-CAM."}, {"member": "Pd", "r²SCAN+rVV10": 0.36, "HSE06": 0.35, "DD-RSH-CAM": 0.18}, {"member": "Ag", "note": "A hydrogen-like model gives it in each method.", "r²SCAN+rVV10": 0.0, "HSE06": 0.0, "DD-RSH-CAM": 0.0}, {"member": "Ta", "note": "None is counted, though there may be one, in r²SCAN+rVV10. It isn't settled in HSE06 and DD-RSH-CAM. It was also given starting structures that our other runs suggested, which other members may have lacked. At a charge of +5 it has taken one Bi's site in r²SCAN+rVV10, so the atom without a site is the host's."}, {"member": "Pt", "note": "It is (+2/0) in each method.", "r²SCAN+rVV10": 0.47, "HSE06": 0.4, "DD-RSH-CAM": 0.4}, {"member": "Au", "note": "A hydrogen-like model gives it in each method.", "r²SCAN+rVV10": 0.0, "HSE06": 0.0, "DD-RSH-CAM": 0.0}], "agreement": {"margin": 0.05, "all methods": {"on_each_member's_sign": {"agree": 8, "disagree": 0, "too_close_to_tell": 13}, "on_each_pair's_order": {"agree": 126, "disagree": 1, "too_close_to_tell": 83}}, "DD-RSH-CAM against r²SCAN+rVV10": {"on_each_member's_sign": {"agree": 8, "disagree": 0, "too_close_to_tell": 13}, "on_each_pair's_order": {"agree": 127, "disagree": 0, "too_close_to_tell": 83}, "mean_difference": -0.039, "mean_absolute_difference_as_percent_of_the_mean_size": 22.8, "mean_absolute_difference_in_changes_between_members_as_percent_of_their_mean_size": 22.5}, "HSE06 against r²SCAN+rVV10": {"on_each_member's_sign": {"agree": 7, "disagree": 0, "too_close_to_tell": 13}, "on_each_pair's_order": {"agree": 107, "disagree": 0, "too_close_to_tell": 83}, "mean_difference": -0.03, "mean_absolute_difference_as_percent_of_the_mean_size": 18.1, "mean_absolute_difference_in_changes_between_members_as_percent_of_their_mean_size": 18.9}}}, {"quantity": "the acceptor level, at which it turns negative, in eV above the valence-band top", "methods_and_checks": ["Each member is one guest atom in a supercell at one k-point, corrected for the cell's size, and usually by a larger cell in r²SCAN, which in narrow gaps has four. With VASP its structures were searched for in PBEsol and relaxed in r²SCAN, with rVV10 where that is named. The hybrids HSE06 and DD-RSH-CAM, in our DFT code, start mainly from those and from each other's, and r²SCAN's levels are set against HSE06's band edges, so the three aren't independent. Spin–orbit coupling is left out. Where an element has several sites, members may be on different ones. A value that isn't settled is left out, and the members' own records have further doubts. On 104 measured levels r²SCAN was 14% of the gap off on average, which passed our mark. It missed on 3d metals on a site and in Ge. On 105 measured levels HSE06 was 13% of the gap off on average, which passed our mark. It missed on 3d metals on a site, on interstitials and in Ge. On 98 measured levels DD-RSH-CAM was 16% of the gap off on average, which passed our mark. It missed on 3d metals on a site, on interstitials, in Ge, on single acceptors, on interstitial hydrogen and on 3d metals. The tests of the method as it's run here weren't blind: the calculation, and our rules for which values count, were refined after results on those cases had been seen, though nothing was fitted to them. In earlier blind tests against measurement, all three passed our mark on hydrogen and missed it on single donors, and r²SCAN passed it on 3d metals and missed it on single acceptors. A level in the gap is never negative, so the tally of signs says nothing here."], "members": [{"member": "H", "note": "None was found in each method."}, {"member": "Li", "note": "None was found in each method."}, {"member": "B", "note": "None was found in r²SCAN+rVV10. None is counted, though there may be one, in HSE06 and DD-RSH-CAM."}, {"member": "C", "note": "It is (0/−2) in r²SCAN+rVV10 and DD-RSH-CAM. It isn't settled in HSE06.", "r²SCAN+rVV10": 0.71, "DD-RSH-CAM": 0.64}, {"member": "N", "note": "It is (+1/−1) in r²SCAN+rVV10. It is (+2/−1) in HSE06 and DD-RSH-CAM.", "r²SCAN+rVV10": 0.3, "HSE06": 0.36, "DD-RSH-CAM": 0.28}, {"member": "O", "note": "It is (0/−2) in each method.", "r²SCAN+rVV10": 0.49, "HSE06": 0.57, "DD-RSH-CAM": 0.47}, {"member": "F", "note": "It is (+1/−1) in each method.", "r²SCAN+rVV10": 0.24, "HSE06": 0.38, "DD-RSH-CAM": 0.28}, {"member": "Na", "note": "None was found in each method."}, {"member": "Mg", "note": "None is counted, though there may be one, in each method."}, {"member": "Al", "note": "None is counted, though there may be one, in each method."}, {"member": "Si", "note": "None was found in each method."}, {"member": "P", "note": "It is (+1/−1) in r²SCAN+rVV10 and DD-RSH-CAM. It is (+3/−1) in HSE06.", "r²SCAN+rVV10": 0.66, "HSE06": 0.75, "DD-RSH-CAM": 0.66}, {"member": "Cl", "note": "It is (+1/−1) in each method. HSE06 isn't given the part of the larger supercell's change that it has already gained. It was also given starting structures that our other runs suggested, which other members may have lacked. At a charge of +3 and +1 it has taken one Se's site in r²SCAN+rVV10, so the atom without a site is the host's. At a charge of −1 it has taken one Bi's site in r²SCAN+rVV10, so the atom without a site is the host's.", "r²SCAN+rVV10": 0.4, "HSE06": 0.55, "DD-RSH-CAM": 0.45}, {"member": "Ar", "note": "None is counted, though there may be one, in each method. At a charge of +2 it has taken one Se's site in r²SCAN+rVV10, so the atom without a site is the host's. Its charges are probably the host's."}, {"member": "K", "note": "None was found in each method."}, {"member": "Ti", "note": "None is counted, though there may be one, in r²SCAN+rVV10. It isn't settled in HSE06 and DD-RSH-CAM."}, {"member": "Cr", "note": "None is counted, though there may be one, in r²SCAN+rVV10. It isn't settled in HSE06 and DD-RSH-CAM."}, {"member": "Mn", "note": "None is counted, though there may be one, in r²SCAN+rVV10. It isn't settled in HSE06 and DD-RSH-CAM."}, {"member": "Fe", "note": "None is counted, though there may be one, in r²SCAN+rVV10. It isn't settled in HSE06 and DD-RSH-CAM."}, {"member": "Co", "note": "None is counted, though there may be one, in r²SCAN+rVV10. It isn't settled in HSE06 and DD-RSH-CAM. It was also given starting structures that our other runs suggested, which other members may have lacked."}, {"member": "Ni", "note": "None is counted, though there may be one, in r²SCAN+rVV10 and HSE06. It isn't settled in DD-RSH-CAM."}, {"member": "Cu", "note": "None was found in each method."}, {"member": "Zn", "note": "None is counted, though there may be one, in each method."}, {"member": "As", "note": "It is (+3/−1) in r²SCAN+rVV10 and DD-RSH-CAM. It is (+1/−1) in HSE06.", "r²SCAN+rVV10": 0.72, "HSE06": 0.79, "DD-RSH-CAM": 0.71}, {"member": "Mo", "note": "None is counted, though there may be one, in r²SCAN+rVV10. It isn't settled in HSE06 and DD-RSH-CAM."}, {"member": "Pd", "note": "None is counted, though there may be one, in each method."}, {"member": "Ag", "note": "None was found in each method."}, {"member": "Ta", "note": "None is counted, though there may be one, in r²SCAN+rVV10. It isn't settled in HSE06 and DD-RSH-CAM. It was also given starting structures that our other runs suggested, which other members may have lacked. At a charge of +5 it has taken one Bi's site in r²SCAN+rVV10, so the atom without a site is the host's."}, {"member": "Pt", "note": "None is counted, though there may be one, in each method."}, {"member": "Au", "note": "None is counted, though there may be one, in each method."}], "agreement": {"margin": 0.05, "all methods": {"on_each_member's_sign": {"agree": 7, "disagree": 0}, "on_each_pair's_order": {"agree": 16, "disagree": 0, "too_close_to_tell": 5}}, "DD-RSH-CAM against r²SCAN+rVV10": {"on_each_member's_sign": {"agree": 7, "disagree": 0}, "on_each_pair's_order": {"agree": 16, "disagree": 0, "too_close_to_tell": 5}, "mean_difference": -0.00429, "mean_absolute_difference_as_percent_of_the_mean_size": 6.0, "mean_absolute_difference_in_changes_between_members_as_percent_of_their_mean_size": 19.8}, "HSE06 against r²SCAN+rVV10": {"on_each_member's_sign": {"agree": 6, "disagree": 0}, "on_each_pair's_order": {"agree": 12, "disagree": 0, "too_close_to_tell": 3}, "mean_difference": 0.0983, "mean_absolute_difference_as_percent_of_the_mean_size": 21.0, "mean_absolute_difference_in_changes_between_members_as_percent_of_their_mean_size": 18.8}}}, {"quantity": "formation energy from the elements at 0 K, with the Fermi level in mid-gap, in eV", "methods_and_checks": ["The guest comes from its element at 0 K, and any atom that it replaces returns to its own, so no compound limits their chemical potentials. The Fermi level is in the middle of HSE06's gap, and each method has its own lowest charge there. The elements have r²SCAN's structures and magnetic orders in each method, but for weak moments and moves worth under 0.05 eV, and any change that r²SCAN found in a larger supercell is added in each. Unless it's noted otherwise, the r²SCAN and rev-vdW-DF2 values are VASP's, shifted by our DFT code's difference from it on single points in r²SCAN. The HSE06 value comes from the same code and supercells as its levels, with no dispersion forces. The rev-vdW-DF2 value comes from single points in VASP on r²SCAN's structures and spins, at each charge within 0.5 eV of the lowest in r²SCAN. HSE06's and rev-vdW-DF2's formation energies haven't been checked against measurements."], "members": [{"member": "H", "r²SCAN+rVV10": 0.41, "HSE06": 0.34, "rev-vdW-DF2": 0.43}, {"member": "Li", "r²SCAN+rVV10": -1.89, "HSE06": -1.86, "rev-vdW-DF2": -1.76}, {"member": "B", "r²SCAN+rVV10": 1.0, "HSE06": 0.67, "rev-vdW-DF2": 0.98}, {"member": "C", "note": "The charge in mid-gap is +4 in r²SCAN+rVV10, +2 in rev-vdW-DF2.", "r²SCAN+rVV10": 4.19, "rev-vdW-DF2": 3.88}, {"member": "N", "r²SCAN+rVV10": 2.87, "HSE06": 3.27}, {"member": "O", "r²SCAN+rVV10": -0.19, "HSE06": 0.18, "rev-vdW-DF2": -0.38}, {"member": "F", "r²SCAN+rVV10": -2.05, "HSE06": -1.65, "rev-vdW-DF2": -1.83}, {"member": "Na", "r²SCAN+rVV10": -1.72, "HSE06": -1.56, "rev-vdW-DF2": -1.42}, {"member": "Mg", "r²SCAN+rVV10": -2.05, "HSE06": -2.05, "rev-vdW-DF2": -1.9}, {"member": "Al", "r²SCAN+rVV10": -1.37, "HSE06": -1.63, "rev-vdW-DF2": -1.21}, {"member": "Si", "r²SCAN+rVV10": 0.13, "HSE06": -0.24, "rev-vdW-DF2": 0.21}, {"member": "P", "r²SCAN+rVV10": 1.51, "HSE06": 1.28, "rev-vdW-DF2": 1.31}, {"member": "Cl", "note": "HSE06 isn't given the part of the larger supercell's change that it has already gained. It was also given starting structures that our other runs suggested, which other members may have lacked. At a charge of +3 and +1 it has taken one Se's site in r²SCAN+rVV10, so the atom without a site is the host's. At a charge of −1 it has taken one Bi's site in r²SCAN+rVV10, so the atom without a site is the host's.", "r²SCAN+rVV10": 0.36, "HSE06": 0.53, "rev-vdW-DF2": 0.35}, {"member": "Ar", "note": "At a charge of +2 it has taken one Se's site in r²SCAN+rVV10, so the atom without a site is the host's. Its charges are probably the host's.", "r²SCAN+rVV10": 2.08, "HSE06": 2.34, "rev-vdW-DF2": 2.16}, {"member": "K", "r²SCAN+rVV10": -1.21, "HSE06": -0.95, "rev-vdW-DF2": -0.94}, {"member": "Ti", "note": "The charge in mid-gap is +3 in r²SCAN+rVV10, +4 in rev-vdW-DF2.", "r²SCAN+rVV10": -1.77, "rev-vdW-DF2": -1.55}, {"member": "Cr", "note": "The charge in mid-gap is +2 in r²SCAN+rVV10, +3 in rev-vdW-DF2.", "r²SCAN+rVV10": -0.41, "rev-vdW-DF2": 0.02}, {"member": "Mn", "r²SCAN+rVV10": -1.16, "rev-vdW-DF2": -0.38}, {"member": "Fe", "r²SCAN+rVV10": 0.36, "rev-vdW-DF2": 0.65}, {"member": "Co", "note": "It was also given starting structures that our other runs suggested, which other members may have lacked.", "r²SCAN+rVV10": 0.37, "rev-vdW-DF2": 0.9}, {"member": "Ni", "note": "The charge in mid-gap is +2 in r²SCAN+rVV10, +2 in HSE06, 0 in rev-vdW-DF2. HSE06's value rests on elemental Ni, and a hybrid is poorly suited to a magnetic metal.", "r²SCAN+rVV10": 0.45, "HSE06": -0.31, "rev-vdW-DF2": 0.66}, {"member": "Cu", "r²SCAN+rVV10": 0.18, "HSE06": -0.12, "rev-vdW-DF2": 0.21}, {"member": "Zn", "r²SCAN+rVV10": -0.67, "HSE06": -0.91, "rev-vdW-DF2": -0.49}, {"member": "As", "r²SCAN+rVV10": 1.28, "HSE06": 1.14, "rev-vdW-DF2": 0.93}, {"member": "Mo", "r²SCAN+rVV10": 0.56, "rev-vdW-DF2": 0.99}, {"member": "Pd", "note": "HSE06's value rests on elemental Pd, and a hybrid is poorly suited to a metal with partly filled d bands.", "r²SCAN+rVV10": 0.54, "HSE06": 0.16, "rev-vdW-DF2": 0.46}, {"member": "Ag", "r²SCAN+rVV10": 0.16, "HSE06": 0.04, "rev-vdW-DF2": 0.2}, {"member": "Ta", "note": "It was also given starting structures that our other runs suggested, which other members may have lacked. At a charge of +5 it has taken one Bi's site in r²SCAN+rVV10, so the atom without a site is the host's.", "r²SCAN+rVV10": -0.28, "rev-vdW-DF2": -0.02}, {"member": "Pt", "note": "The charge in mid-gap is 0 in r²SCAN+rVV10, +2 in HSE06, +2 in rev-vdW-DF2. HSE06's value rests on elemental Pt, and a hybrid is poorly suited to a metal with partly filled d bands.", "r²SCAN+rVV10": 1.03, "HSE06": 0.63, "rev-vdW-DF2": 1.0}, {"member": "Au", "r²SCAN+rVV10": 0.85, "HSE06": 0.74, "rev-vdW-DF2": 0.82}]}, {"quantity": "its charge with the Fermi level in mid-gap", "methods_and_checks": ["Each member is one guest atom in a supercell at one k-point, corrected for the cell's size, and usually by a larger cell in r²SCAN, which in narrow gaps has four. With VASP its structures were searched for in PBEsol and relaxed in r²SCAN, with rVV10 where that is named. The hybrids HSE06 and DD-RSH-CAM, in our DFT code, start mainly from those and from each other's, and r²SCAN's levels are set against HSE06's band edges, so the three aren't independent. Spin–orbit coupling is left out. Where an element has several sites, members may be on different ones. A value that isn't settled is left out, and the members' own records have further doubts. On 104 measured levels r²SCAN was 14% of the gap off on average, which passed our mark. It missed on 3d metals on a site and in Ge. On 105 measured levels HSE06 was 13% of the gap off on average, which passed our mark. It missed on 3d metals on a site, on interstitials and in Ge. On 98 measured levels DD-RSH-CAM was 16% of the gap off on average, which passed our mark. It missed on 3d metals on a site, on interstitials, in Ge, on single acceptors, on interstitial hydrogen and on 3d metals. The tests of the method as it's run here weren't blind: the calculation, and our rules for which values count, were refined after results on those cases had been seen, though nothing was fitted to them. In earlier blind tests against measurement, all three passed our mark on hydrogen and missed it on single donors, and r²SCAN passed it on 3d metals and missed it on single acceptors. In the tallies, a charge of 0 or two equal charges count as too close to tell."], "members": [{"member": "H", "r²SCAN+rVV10": 1.0, "HSE06": 1.0, "DD-RSH-CAM": 1.0}, {"member": "Li", "r²SCAN+rVV10": 1.0, "HSE06": 1.0, "DD-RSH-CAM": 1.0}, {"member": "B", "r²SCAN+rVV10": 3.0, "HSE06": 3.0, "DD-RSH-CAM": 3.0}, {"member": "C", "r²SCAN+rVV10": 4.0, "DD-RSH-CAM": 4.0}, {"member": "N", "r²SCAN+rVV10": -1.0, "HSE06": -1.0, "DD-RSH-CAM": -1.0}, {"member": "O", "r²SCAN+rVV10": 0.0, "HSE06": 0.0, "DD-RSH-CAM": 0.0}, {"member": "F", "r²SCAN+rVV10": -1.0, "HSE06": -1.0, "DD-RSH-CAM": -1.0}, {"member": "Na", "r²SCAN+rVV10": 1.0, "HSE06": 1.0, "DD-RSH-CAM": 1.0}, {"member": "Mg", "r²SCAN+rVV10": 2.0, "HSE06": 2.0, "DD-RSH-CAM": 2.0}, {"member": "Al", "r²SCAN+rVV10": 3.0, "HSE06": 3.0, "DD-RSH-CAM": 3.0}, {"member": "Si", "r²SCAN+rVV10": 4.0, "HSE06": 4.0, "DD-RSH-CAM": 4.0}, {"member": "P", "r²SCAN+rVV10": 3.0, "HSE06": 3.0, "DD-RSH-CAM": 3.0}, {"member": "Cl", "note": "HSE06 isn't given the part of the larger supercell's change that it has already gained. It was also given starting structures that our other runs suggested, which other members may have lacked. At a charge of +3 and +1 it has taken one Se's site in r²SCAN+rVV10, so the atom without a site is the host's. At a charge of −1 it has taken one Bi's site in r²SCAN+rVV10, so the atom without a site is the host's.", "r²SCAN+rVV10": 1.0, "HSE06": 1.0, "DD-RSH-CAM": 1.0}, {"member": "Ar", "note": "At a charge of +2 it has taken one Se's site in r²SCAN+rVV10, so the atom without a site is the host's. Its charges are probably the host's.", "r²SCAN+rVV10": 0.0, "HSE06": 0.0, "DD-RSH-CAM": 0.0}, {"member": "K", "r²SCAN+rVV10": 1.0, "HSE06": 1.0, "DD-RSH-CAM": 1.0}, {"member": "Ti", "r²SCAN+rVV10": 3.0}, {"member": "Cr", "r²SCAN+rVV10": 2.0}, {"member": "Mn", "r²SCAN+rVV10": 2.0}, {"member": "Fe", "r²SCAN+rVV10": 3.0}, {"member": "Co", "note": "It was also given starting structures that our other runs suggested, which other members may have lacked.", "r²SCAN+rVV10": 2.0}, {"member": "Ni", "r²SCAN+rVV10": 2.0, "HSE06": 2.0}, {"member": "Cu", "r²SCAN+rVV10": 1.0, "HSE06": 1.0, "DD-RSH-CAM": 1.0}, {"member": "Zn", "r²SCAN+rVV10": 2.0, "HSE06": 2.0, "DD-RSH-CAM": 2.0}, {"member": "As", "r²SCAN+rVV10": 3.0, "HSE06": 3.0, "DD-RSH-CAM": 3.0}, {"member": "Mo", "r²SCAN+rVV10": 3.0}, {"member": "Pd", "r²SCAN+rVV10": 1.0, "HSE06": 1.0, "DD-RSH-CAM": 1.0}, {"member": "Ag", "r²SCAN+rVV10": 1.0, "HSE06": 1.0, "DD-RSH-CAM": 1.0}, {"member": "Ta", "note": "It was also given starting structures that our other runs suggested, which other members may have lacked. At a charge of +5 it has taken one Bi's site in r²SCAN+rVV10, so the atom without a site is the host's.", "r²SCAN+rVV10": 5.0}, {"member": "Pt", "r²SCAN+rVV10": 0.0, "HSE06": 2.0, "DD-RSH-CAM": 0.0}, {"member": "Au", "r²SCAN+rVV10": 1.0, "HSE06": 1.0, "DD-RSH-CAM": 1.0}], "agreement": {"all methods": {"on_each_member's_sign": {"agree": 20, "disagree": 0, "too_close_to_tell": 3}, "on_each_pair's_order": {"agree": 190, "disagree": 9, "too_close_to_tell": 53}}, "HSE06 against r²SCAN+rVV10": {"on_each_member's_sign": {"agree": 19, "disagree": 0, "too_close_to_tell": 3}, "on_each_pair's_order": {"agree": 170, "disagree": 9, "too_close_to_tell": 52}, "mean_difference": 0.0909, "mean_absolute_difference_as_percent_of_the_mean_size": 6.1, "mean_absolute_difference_in_changes_between_members_as_percent_of_their_mean_size": 12.2}, "DD-RSH-CAM against r²SCAN+rVV10": {"on_each_member's_sign": {"agree": 19, "disagree": 0, "too_close_to_tell": 3}, "on_each_pair's_order": {"agree": 183, "disagree": 0, "too_close_to_tell": 48}, "mean_difference": 0.0, "mean_absolute_difference_as_percent_of_the_mean_size": 0.0, "mean_absolute_difference_in_changes_between_members_as_percent_of_their_mean_size": 0.0}}}, {"quantity": "the distance from the guest to its nearest atom at that charge, in Å", "methods_and_checks": ["It is VASP's, in the first supercell, after a search in PBEsol, and wasn't checked against measurement. Each functional relaxes from the last one's structure, and stops once it's predicted to gain under 8 meV more (16 in r²SCAN, after its first step), so distances may be a few hundredths of an Å off its own minimum, or still the last one's."], "members": [{"member": "H", "r²SCAN+rVV10": 1.56}, {"member": "Li", "r²SCAN+rVV10": 2.74}, {"member": "B", "r²SCAN+rVV10": 2.07}, {"member": "C", "r²SCAN+rVV10": 1.85}, {"member": "N", "r²SCAN+rVV10": 1.87}, {"member": "O", "r²SCAN+rVV10": 2.13}, {"member": "F", "r²SCAN+rVV10": 2.33}, {"member": "Na", "r²SCAN+rVV10": 2.83}, {"member": "Mg", "r²SCAN+rVV10": 2.72}, {"member": "Al", "r²SCAN+rVV10": 2.34}, {"member": "Si", "r²SCAN+rVV10": 2.27}, {"member": "P", "r²SCAN+rVV10": 2.31}, {"member": "Cl", "note": "HSE06 isn't given the part of the larger supercell's change that it has already gained. It was also given starting structures that our other runs suggested, which other members may have lacked. At a charge of +3 and +1 it has taken one Se's site in r²SCAN+rVV10, so the atom without a site is the host's. At a charge of −1 it has taken one Bi's site in r²SCAN+rVV10, so the atom without a site is the host's."}, {"member": "Ar", "note": "At a charge of +2 it has taken one Se's site in r²SCAN+rVV10, so the atom without a site is the host's. Its charges are probably the host's.", "r²SCAN+rVV10": 3.0}, {"member": "K", "r²SCAN+rVV10": 2.95}, {"member": "Ti", "r²SCAN+rVV10": 2.63}, {"member": "Cr", "r²SCAN+rVV10": 2.63}, {"member": "Mn", "r²SCAN+rVV10": 2.69}, {"member": "Fe", "r²SCAN+rVV10": 2.33}, {"member": "Co", "note": "It was also given starting structures that our other runs suggested, which other members may have lacked.", "r²SCAN+rVV10": 2.32}, {"member": "Ni", "r²SCAN+rVV10": 2.6}, {"member": "Cu", "r²SCAN+rVV10": 2.37}, {"member": "Zn", "r²SCAN+rVV10": 2.37}, {"member": "As", "r²SCAN+rVV10": 2.69}, {"member": "Mo", "r²SCAN+rVV10": 2.65}, {"member": "Pd", "r²SCAN+rVV10": 2.67}, {"member": "Ag", "r²SCAN+rVV10": 2.79}, {"member": "Ta", "note": "It was also given starting structures that our other runs suggested, which other members may have lacked. At a charge of +5 it has taken one Bi's site in r²SCAN+rVV10, so the atom without a site is the host's.", "r²SCAN+rVV10": 2.52}, {"member": "Pt", "r²SCAN+rVV10": 2.39}, {"member": "Au", "r²SCAN+rVV10": 2.46}]}]}